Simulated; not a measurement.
{"formula": "Rb2LiInBi2", "space_group": "Ibam", "property": "electric field gradients and quadrupole couplings", "method": {"name": "r²SCAN+rVV10", "program": "dft", "known_error": "In our tests on 74 crystals, 83 quadrupole couplings of various elements lay typically 10% from the measured ones, and within 25% four times in five, though small ones can be far off."}, "notes": ["The gradients are for atoms at rest. Vzz is the tensor's principal value of largest size. A coupling is the size of eQVzz/h, for the isotope's tabulated quadrupole moment Q (Stone, IAEA, INDC(NDS)-0833, 2021, and for Bi arXiv:2503.19488). The gradients are calculated with harder PAW data than usual, which can change the gradients at elements other than Bi by about a tenth.", "Spin–orbit coupling is left out, which can move the gradients at and beside In and Bi. In our tests it moved some heavy elements' by next to nothing, and Bi's in Bi₂Se₃ by over half.", "The remaining notes are on the crystal's structure and ground state.", "Without spin–orbit coupling, the gap in r²SCAN+rVV10 of a compound of Pb, Bi or Po can be far wider than the real one, as it is in PbTe and Bi₂Te₃.", "With spin–orbit coupling a gap in r²SCAN+rVV10 is usually too narrow, so it needn't be nearer the real one than the gap without."], "structure": {"cell": {"a": 7.048, "b": 16.881, "c": 7.156}, "sites": [["Rb", "8j", 0.2436, 0.1699, 0], ["Li", "4a", 0, 0, 0.25], ["In", "4b", 0.5, 0, 0.25], ["Bi", "8j", 0.2435, 0.4012, 0]], "relaxed_in": "r²SCAN+rVV10", "starting_structure": "a calculated one from the Alexandria database"}, "values": {"sites": {"Rb": {"Vzz_1e21_V_per_m2": -1.45, "asymmetry": 0.06, "isotope": "87Rb", "quadrupole_coupling_size_MHz": 4.69, "highest_NQR_line_MHz": 2.35}, "Li": {"Vzz_1e21_V_per_m2": -0.052, "asymmetry": 0.58, "isotope": "7Li", "quadrupole_coupling_size_MHz": 0.05, "highest_NQR_line_MHz": 0.027}, "In": {"Vzz_1e21_V_per_m2": 3.28, "asymmetry": 0.0, "isotope": "115In", "quadrupole_coupling_size_MHz": 61.3, "highest_NQR_line_MHz": 10.2}, "Bi": {"Vzz_1e21_V_per_m2": -52.2, "asymmetry": 0.23, "Vzz_axis": "at 87° to its shortest bond (to In)", "isotope": "209Bi", "quadrupole_coupling_size_MHz": 533, "highest_NQR_line_MHz": 88.4}}}, "ground_state": {"method": "r²SCAN+rVV10", "program": "dft", "energy_above_hull_meV_per_atom": 0, "magnetic_order": "none"}, "notes_on_the_results": {"notes": ["By Löwdin's projections, Bi's p orbital along the axis of Vzz holds 1.64 electrons, and the two across it 1.26 each on average. These counts move charge from anions to cations, so they compare only between sites with like neighbours, and to about 0.03 electron. In our tests such counts followed large changes of a gradient, but not always those of about 10%."]}, "run_times": {"this_property": ["r²SCAN+rVV10 single point with electric field gradients (12 atoms, 120 k-points, 800 eV cutoff): 1.9 min on 4 vCPUs (Intel Xeon).", "r²SCAN+rVV10 single point (12 atoms, 120 k-points): 43 s on 4 vCPUs (Intel Xeon).", "Together these used 10 vCPU-minutes."]}}